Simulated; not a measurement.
{"formula": "NaYGeO4", "space_group": "Pnma", "property": "Seebeck coefficient against doping and temperature", "of": {"carriers": "electrons"}, "method": {"name": "Boltzmann equation at a constant relaxation time, on r²SCAN's bands with spin–orbit coupling", "program": "The DFT code and BoltzTraP2 26.3.1", "known_error": "In our only tests with gaps over 1 eV in r²SCAN, on three oxides and TiCoSb, whose gaps reach 2.2 eV, it fell short of all 14 measured coefficients, typically by a third. Our checks add no k-points between the lines that a note describes, so a value can occasionally be off by several times what they show, above all where many bands cross near an edge, as in a supercell."}, "notes": ["Each mass is that of one parabolic band with as many electrons and the same conductivity or Seebeck coefficient.", "The values without an axis are for grains of all orientations side by side.", "While one sign of carrier conducts, the coefficient depends on how the relaxation time changes with energy, and not on its length. The second set of values has scattering in proportion to the density of states, which in doped crystals missed measurements by more, nearly always falling short, and sometimes had the wrong sign.", "The highest power factor is sought among the dopings of 10¹⁷ to 10²¹ per cm³ that give the coefficient the carriers' own sign, and leave the Fermi level within 0.5 eV of the gap.", "Doping only moves the Fermi level in the static crystal's bands, which is crude at 10²¹ per cm³. Phonon drag and polarons are left out, and whether the crystal can be so doped or so heated isn't calculated.", "The remaining notes are on the crystal's structure and ground state.", "The gap in r²SCAN is typically 20 to 30% too narrow, by our tests."], "values": {"net_doping_per_cm3": [1e+18, 1e+19, 1e+20, 1e+21], "seebeck_coefficient_microvolt_per_K": {"300 K": [-392, -203, -63, null], "600 K": [-483, -288, -117, null], "900 K": [-536, -340, -158, null]}, "seebeck_coefficient_with_scattering_by_density_of_states_microvolt_per_K": {"300 K": [-347, -162, -40, null], "600 K": [-435, -241, -80, null], "900 K": [-486, -290, -114, null]}, "seebeck_coefficient_by_axis_microvolt_per_K": {"a": {"300 K": [null, null, -63, null], "600 K": [-482, -287, -116, null], "900 K": [-536, -339, -157, null]}, "b": {"300 K": [-393, -203, -64, null], "600 K": [-484, -288, -118, null], "900 K": [-538, -341, -159, null]}, "c": {"300 K": [-392, -202, -63, null], "600 K": [-482, -287, -116, null], "900 K": [-536, -339, -157, null]}}, "conductivity_over_relaxation_time_1e18_per_ohm_m_s": {"300 K": [0.061, 0.6, 5.7, null], "600 K": [0.059, 0.58, 5.6, null], "900 K": [0.057, 0.57, 5.5, null]}, "conductivity_over_relaxation_time_by_axis_1e18_per_ohm_m_s": {"a": {"300 K": [null, null, 6.0, null], "600 K": [0.062, 0.61, 5.9, null], "900 K": [0.059, 0.59, 5.7, null]}, "b": {"300 K": [0.059, 0.58, 5.6, null], "600 K": [0.057, 0.57, 5.5, null], "900 K": [0.055, 0.55, 5.4, null]}, "c": {"300 K": [0.06, 0.59, 5.6, null], "600 K": [0.058, 0.58, 5.5, null], "900 K": [0.056, 0.56, 5.4, null]}}, "fermi_level_above_the_conduction_band_bottom_eV": {"300 K": [-0.05, 0.02, 0.16, null], "600 K": [-0.16, -0.03, 0.15, null], "900 K": [-0.29, -0.11, 0.12, null]}, "conductivity_mass_in_electron_masses": {"300 K": [0.46, 0.47, 0.49, null], "600 K": [0.48, 0.48, 0.5, null], "900 K": [0.5, 0.5, 0.51, null]}, "seebeck_mass_in_electron_masses": {"300 K": [0.45, 0.46, 0.47, null], "600 K": [0.46, 0.46, 0.47, null], "900 K": [0.47, 0.47, 0.47, null]}, "highest_power_factor_over_relaxation_time_1e10_W_per_m_K2_s": {"300 K": 2.8, "600 K": 7.7, "900 K": 14}, "doping_at_that_power_factor_per_cm3": {"300 K": 3e+19, "600 K": 8e+19, "900 K": 1e+20}, "seebeck_coefficient_at_that_power_factor_microvolt_per_K": {"300 K": -134, "600 K": -133, "900 K": -137}, "gap_of_these_bands_eV": 4.42}, "structure": {"cell": {"a": 11.407, "b": 6.445, "c": 5.262}, "sites": [["Na", "4a", 0, 0, 0], ["Y", "4c", 0.2226, 0.25, 0.4979], ["Ge", "4c", 0.4037, 0.25, 0.0569], ["O", "4c", 0.0461, 0.25, 0.3226], ["O", "4c", 0.3906, 0.25, 0.7297], ["O", "8d", 0.1726, 0.5423, 0.7098]], "relaxed_in": "r²SCAN", "starting_structure": "a calculated one from the Materials Project"}, "ground_state": {"method": "r²SCAN", "program": "dft", "energy_above_hull_meV_per_atom": 0, "magnetic_order": "none"}, "notes_on_the_results": {"notes": ["The bands have a gap of 4.42 eV, against a gap of 4.42 eV without spin–orbit coupling.", "Within 0.3 eV of their bottom, the conduction bands have minima at Γ (one valley).", "The sums count the calculated bands' states within 1.2 eV of the band edges, with BoltzTraP2's limit on the Fermi function's argument (fd._FD_XMAX) set to 60. For the second set, our script finds the mean squared velocity at each energy in bins of 0.005 meV, on up to eight randomly shifted k-meshes.", "BoltzTraP2 interpolated the bands from 247 k-points that symmetry leaves distinct, and misses further points near the edges by about 1 meV. The crystal's lattice planes lie up to 11.4 Å apart, so each k-point near a band edge was put on a line of 12 across the zone, at right angles to those planes. As a check, the sums were repeated with lines of half as many, and with a Fourier series that is smoother from one line to the next, each time with other random shifts. That changes the given tables of Seebeck coefficients and conductivities by 5% or less, with a coefficient's size taken as at least 86 μV/K and at most 500. Any that it changes by over 5%, or doesn't give, is null, as is an axis's coefficient wherever its conductivity is. So is any mass or power factor that rests on one, or itself changes by over 10%, or whose best doping isn't settled.", "A Seebeck coefficient is also null where the Fermi level would lie over 0.5 eV beyond the gap, which wasn't calculated."]}, "run_times": {"this_property": ["r²SCAN+SOC single point with band energies, 3 runs (28 atoms, 24 k-points): from 25 s (bands at 28 k-points) to 67 s (bands at 91 k-points) on 16 vCPUs (Intel Xeon), summing to 2.0 min.", "r²SCAN+SOC single point with band energies (28 atoms, 24 k-points, bands at 147 k-points): 2.1 min on 16 vCPUs (Intel Xeon).", "BoltzTraP2, band interpolation and Boltzmann transport, 3 runs (28 atoms, 23 bands): from 26 s (247 irreducible k-points) to 29 s (168 irreducible k-points) on 4 vCPUs (AMD EPYC), summing to 83 s.", "BoltzTraP2, band interpolation and search for valleys (28 atoms, 23 bands, 106 irreducible k-points): 3 s on 4 vCPUs (Intel Xeon).", "Together these used 72 vCPU-minutes."]}}